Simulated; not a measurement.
{"formula": "KSrMoCl6", "space_group": "P-31c", "property": "effective masses", "method": {"name": "r²SCAN+U+rVV10 without spin–orbit coupling or phonons, as the bare bands' conductivity masses, averaged over each edge's carriers at 300 K", "program": "The DFT code and BoltzTraP2 26.3.1"}, "notes": ["A carrier's mass is the harmonic mean over directions.", "The distance to the next band is the least at one k-point, among the states within 0.1 eV of the edge.", "A density-of-states mass is that of one band with both spins which would hold as many carriers.", "The moments are held in their order, which a real crystal may have lost at 300 K. Another order, even of nearly the same energy, can halve or double a heavy mass.", "These masses can depend strongly on the U, and with the same U two codes differed by a quarter in one of our tests. Real carriers in such a crystal may hop as small polarons, which are left out.", "Coordinates of k are in the reciprocal axes of the conventional cell.", "The remaining notes are on the crystal's structure and ground state.", "r²SCAN+U+rVV10 can choose the wrong magnetic order, or give one to a crystal that really has none."], "caution": "Some of these results are doubtful; see the notes after them.", "values": {"electron_mass_mₑ": 21, "electron_masses_by_direction_mₑ": {"in the ab plane": 20, "along c": 25}, "electron_density_of_states_mass_mₑ": 14, "effective_density_of_conduction_states_at_300_K_per_cm3": 1.3e+21, "conduction_bottom_at": "M", "distance_to_the_next_conduction_band_of_its_spin_eV": 0.0, "distance_to_the_conduction_bottom_of_the_other_spin_eV": 0.4, "hole_mass_mₑ": 5.9, "hole_masses_by_direction_mₑ": {"in the ab plane": 7.5, "along c": 4.2}, "hole_density_of_states_mass_mₑ": 8.7, "effective_density_of_valence_states_at_300_K_per_cm3": 6.5e+20, "valence_top_at": "near k = (0.54, −0.08, 0.34)", "distance_to_the_next_valence_band_of_its_spin_eV": 0.0, "distance_to_the_valence_top_of_the_other_spin_eV": 0.95}, "structure": {"cell": {"a": 7.066, "c": 12.436}, "sites": [["K", "2b", 0, 0, 0], ["Sr", "2c", "1/3", "2/3", 0.25], ["Mo", "2d", "2/3", "1/3", 0.25], ["Cl", "12i", 0.0435, 0.3858, 0.6339]], "relaxed_in": "r²SCAN+U+rVV10 (U = 2.7 eV on Mo)", "starting_structure": "a calculated one from the Alexandria database"}, "ground_state": {"method": "r²SCAN+U+rVV10", "program": "dft", "energy_above_hull_meV_per_atom": 42, "magnetic_order": "ferromagnetic", "kind_of_order_is_decided_in_this_method": false}, "notes_on_the_results": {"notes": ["The conduction band comes within 0.02 eV of its bottom at a point near k = (0.5, −0.22, 0.33) too.", "The valence band comes within 0.02 eV of its top at a point near k = (0.5, −0.22, 0.33) too.", "HSE06 puts a band edge in another valley, so the masses may differ from these.", "HSE06 puts the conduction bottom in the other spin, so the electrons' masses may differ from these.", "The remaining notes are on the crystal's structure and ground state.", "The magnetic order is undecided, since the lowest states are too close to rank with confidence. The spins lie 7.1 Å or more apart and hardly couple, so they would be paramagnetic at all but the lowest temperatures.", "The gap depends on the order: in r²SCAN+U+rVV10 and on the same k-points, another state, with opposed spins and no net moment, has a gap that is 0.08 eV wider.", "The gap in r²SCAN+U+rVV10 may be too narrow, but a U on Mo or W can also open a gap in a crystal that is really a metal."], "on_the_method": {"known_error": "We have no test on magnets or on bands as narrow as its electrons' and holes', whose masses depend strongly on the functional and the U, and whose real carriers often hop as small polarons."}}, "run_times": {"this_property": ["r²SCAN+U+rVV10 single point with band energies, 6 runs (18 atoms, 75 k-points, spin-polarised): from 9 s (bands at 24 k-points) to 2.0 min (bands at 320 k-points) on 16 vCPUs, summing to 6.4 min.", "BoltzTraP2, band interpolation and Boltzmann transport (18 atoms, 15 bands, 242 irreducible k-points): 7 s on 4 vCPUs (AMD EPYC).", "Together these used 1.7 vCPU-hours."]}}